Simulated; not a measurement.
{"material": "amorphous Ge₀.₈Al₀.₂O₁.₉ on 4H-SiC", "family": "amorphous insulators on GaN and silicon carbide", "design": {"channel": "4H-SiC", "host": "Ge", "guest": "Al", "share": 0.2, "nitrogen": 0}, "what": "one periodic stack of amorphous Ge₀.₈Al₀.₂O₁.₉ and 4H-SiC(0001), with two interfaces", "formula": "Al8C120Ge32H24O88Si120", "method": "Quenched from the melt with the learned potential PET-MAD, and partly relaxed in r²SCAN with the channel's inner planes held. The barriers use this stack's line-up, HSE06 edges for the channel, and dielectric-dependent PBE0 edges for the vibrating glass. The channel is two mirrored halves, whose backs are capped with hydrogen and face each other across a gap.", "check_against_measurements": {"summary": "Barriers for holes were compared with 18 photoemission values from three groups, mostly of simple oxides on GaN. A change of insulator within one group's values was 0.63 eV off, against 1.03 eV for predicting no change, but among the metal oxides alone it was hardly better than predicting no change. Barriers for electrons failed the same check (1.6 eV off, no better than no change), and oxynitrides, the interface's own dipole and the other properties are unchecked.", "properties": {"barrier for holes": {"bar": "missed, with an error in a change of 0.63 eV, where 0.5 was allowed and predicting no change gives 1.03", "least_change_taken_as_resolved": "0.65 eV"}}, "failed": {"barrier for electrons": "an error in a change of 1.63 eV, against a bar of 0.50 and 1.60 for predicting no change"}}, "known_limit": "Against 12 measured cases on GaN and SiC, ten of this method's conduction edges were within about 0.8 eV, as often high as low. MgO's was about 3 eV too low, and that of an oxide of Al and Ti 1.5 eV too high. So a change in the barrier for electrons between insulators was no better than predicting none.", "caveats": ["By our own rule, a cell is partly crystallised if its cations' strongest Bragg peak is over half a perfect crystal's. Glassy ones have 0.15 to 0.4 of it, and some lie between.", "The hybrid's gaps of these glasses can miss those of real films by about 2 eV either way. Silica's is 9.9 eV against a measured 8.9 (Afanas'ev and Stesmans, 2000), and MgO's barriers on GaN are 2.3 eV for holes and 0.1 for electrons, against a measured 1.2 and 2.8 (Supardan and colleagues, 2019)."], "quench_ps": 13.8, "partly_crystallised": false, "strongest_bragg_peak_of_the_cations": 0.197, "barriers_ev": {"electrons": 0.484, "holes": 2.933}, "r2scan_gap_at_one_k_point_ev": 2.86, "largest_force_left_ev_angstrom": 0.149, "structure_from_learned_potential": {"lattice_angstrom": [[9.228, 5.328, 0.0], [-9.228, 5.328, 0.0], [0.0, 0.0, 47.128]], "sites_fractional": [["Si", 0.9994, 0.5025, 0.5815], ["Si", 0.1616, 0.8318, 0.5814], ["Si", 0.0072, 0.0012, 0.5825], ["Si", 0.1753, 0.3408, 0.5828], ["Si", 0.3326, 0.6786, 0.5832], ["Si", 0.3388, 0.173, 0.5805], ["Si", 0.4982, 0.5043, 0.5788], ["Si", 0.6708, 0.8303, 0.5829], ["Si", 0.5039, 0.0071, 0.5826], ["Si", 0.6714, 0.3375, 0.5808], ["Si", 0.8278, 0.6625, 0.5802], ["Si", 0.8431, 0.1698, 0.5822], ["C", 0.1655, 0.6687, 0.5682], ["C", 0.3334, 0.0009, 0.5689], ["C", 0.171, 0.1719, 0.5685], ["C", 0.333, 0.5091, 0.5681], ["C", 0.5048, 0.8391, 0.5702], ["C", 0.5045, 0.3379, 0.5673], ["C", 0.6663, 0.6675, 0.5666], ["C", 0.837, 0.9999, 0.5694], ["C", 0.672, 0.1695, 0.569], ["C", 0.835, 0.5008, 0.5671], ["C", 0.9973, 0.8314, 0.5679], ["C", 0.0061, 0.338, 0.5689], ["Si", 0.1664, 0.6666, 0.5282], ["Si", 0.3331, 0.9999, 0.5284], ["Si", 0.1671, 0.1677, 0.5284], ["Si", 0.3324, 0.5019, 0.5282], ["Si", 0.501, 0.8343, 0.529], ["Si", 0.5009, 0.334, 0.5276], ["Si", 0.6667, 0.6672, 0.5274], ["Si", 0.8338, 0.9997, 0.5289], ["Si", 0.6676, 0.1667, 0.5285], ["Si", 0.8336, 0.5, 0.5276], ["Si", 0.9994, 0.833, 0.5281], ["Si", 0.0014, 0.3342, 0.5286], ["C", 0.1667, 0.5, 0.5148], ["C", 0.3333, 0.8333, 0.5148], ["C", 0.1667, 1.0, 0.5148], ["C", 0.3333, 0.3333, 0.5148], ["C", 0.5, 0.6667, 0.5148], ["C", 0.5, 0.1667, 0.5148], ["C", 0.6667, 0.5, 0.5148], ["C", 0.8333, 0.8333, 0.5148], ["C", 0.6667, 1.0, 0.5148], ["C", 0.8333, 0.3333, 0.5148], ["C", 0.0, 0.6667, 0.5148], ["C", 0.0, 0.1667, 0.5148], ["Si", 0.1667, 0.5, 0.4746], ["Si", 0.3333, 0.8333, 0.4746], ["Si", 0.1667, 1.0, 0.4746], ["Si", 0.3333, 0.3333, 0.4746], ["Si", 0.5, 0.6667, 0.4746], ["Si", 0.5, 0.1667, 0.4746], ["Si", 0.6667, 0.5, 0.4746], ["Si", 0.8333, 0.8333, 0.4746], ["Si", 0.6667, 1.0, 0.4746], ["Si", 0.8333, 0.3333, 0.4746], ["Si", 0.0, 0.6667, 0.4746], ["Si", 0.0, 0.1667, 0.4746], ["C", 0.1667, 0.6667, 0.4613], ["C", 0.3333, 0.0, 0.4613], ["C", 0.1667, 0.1667, 0.4613], ["C", 0.3333, 0.5, 0.4613], ["C", 0.5, 0.8333, 0.4613], ["C", 0.5, 0.3333, 0.4613], ["C", 0.6667, 0.6667, 0.4613], ["C", 0.8333, 0.0, 0.4613], ["C", 0.6667, 0.1667, 0.4613], ["C", 0.8333, 0.5, 0.4613], ["C", 0.0, 0.8333, 0.4613], ["C", 0.0, 0.3333, 0.4613], ["Si", 0.1667, 0.6667, 0.4212], ["Si", 0.3333, 0.0, 0.4212], ["Si", 0.1667, 0.1667, 0.4212], ["Si", 0.3333, 0.5, 0.4212], ["Si", 0.5, 0.8333, 0.4212], ["Si", 0.5, 0.3333, 0.4212], ["Si", 0.6667, 0.6667, 0.4212], ["Si", 0.8333, 0.0, 0.4212], ["Si", 0.6667, 0.1667, 0.4212], ["Si", 0.8333, 0.5, 0.4212], ["Si", 0.0, 0.8333, 0.4212], ["Si", 0.0, 0.3333, 0.4212], ["C", 1.0, 0.5, 0.408], ["C", 0.1667, 0.8333, 0.408], ["C", 0.0, 0.0, 0.408], ["C", 0.1667, 0.3333, 0.408], ["C", 0.3333, 0.6667, 0.408], ["C", 0.3333, 0.1667, 0.408], ["C", 0.5, 0.5, 0.408], ["C", 0.6667, 0.8333, 0.408], ["C", 0.5, 1.0, 0.408], ["C", 0.6667, 0.3333, 0.408], ["C", 0.8333, 0.6667, 0.408], ["C", 0.8333, 0.1667, 0.408], ["Si", 1.0, 0.5, 0.3678], ["Si", 0.1667, 0.8333, 0.3678], ["Si", 0.0, 0.0, 0.3678], ["Si", 0.1667, 0.3333, 0.3678], ["Si", 0.3333, 0.6667, 0.3678], ["Si", 0.3333, 0.1667, 0.3678], ["Si", 0.5, 0.5, 0.3678], ["Si", 0.6667, 0.8333, 0.3678], ["Si", 0.5, 1.0, 0.3678], ["Si", 0.6667, 0.3333, 0.3678], ["Si", 0.8333, 0.6667, 0.3678], ["Si", 0.8333, 0.1667, 0.3678], ["C", 0.1667, 0.6667, 0.3544], ["C", 0.3333, 0.0, 0.3544], ["C", 0.1667, 0.1667, 0.3544], ["C", 0.3333, 0.5, 0.3544], ["C", 0.5, 0.8333, 0.3544], ["C", 0.5, 0.3333, 0.3544], ["C", 0.6667, 0.6667, 0.3544], ["C", 0.8333, 0.0, 0.3544], ["C", 0.6667, 0.1667, 0.3544], ["C", 0.8333, 0.5, 0.3544], ["C", 0.0, 0.8333, 0.3544], ["C", 0.0, 0.3333, 0.3544], ["H", 0.1667, 0.6667, 0.3317], ["H", 0.3333, 0.0, 0.3317], ["H", 0.1667, 0.1667, 0.3317], ["H", 0.3333, 0.5, 0.3317], ["H", 0.5, 0.8333, 0.3317], ["H", 0.5, 0.3333, 0.3317], ["H", 0.6667, 0.6667, 0.3317], ["H", 0.8333, 0.0, 0.3317], ["H", 0.6667, 0.1667, 0.3317], ["H", 0.8333, 0.5, 0.3317], ["H", 0.0, 0.8333, 0.3317], ["H", 0.0, 0.3333, 0.3317], ["Si", 0.9999, 0.4983, 0.001], ["Si", 0.1653, 0.8331, 0.0005], ["Si", 0.9961, 0.998, 0.9981], ["Si", 0.1647, 0.3345, 0.0006], ["Si", 0.333, 0.6673, 0.0011], ["Si", 0.3322, 0.1694, 0.9999], ["Si", 0.4999, 0.5015, 0.0012], ["Si", 0.6645, 0.8336, 0.9997], ["Si", 0.4947, 0.9948, 0.9988], ["Si", 0.6648, 0.3353, 0.9996], ["Si", 0.8329, 0.6623, 0.9995], ["Si", 0.833, 0.1664, 0.9994], ["C", 0.166, 0.6674, 0.014], ["C", 0.332, 0.0018, 0.0129], ["C", 0.1626, 0.1646, 0.0126], ["C", 0.3321, 0.5002, 0.0139], ["C", 0.4993, 0.8332, 0.0139], ["C", 0.4989, 0.3337, 0.0138], ["C", 0.6677, 0.6672, 0.0127], ["C", 0.8331, 0.9995, 0.0132], ["C", 0.6634, 0.1655, 0.0115], ["C", 0.8321, 0.4983, 0.0138], ["C", 0.9977, 0.833, 0.012], ["C", 0.9987, 0.3315, 0.0138], ["Si", 0.1667, 0.667, 0.0537], ["Si", 0.3335, 0.0006, 0.0531], ["Si", 0.1653, 0.1657, 0.0531], ["Si", 0.3331, 0.5001, 0.0537], ["Si", 0.5001, 0.8336, 0.0535], ["Si", 0.4999, 0.3331, 0.0536], ["Si", 0.667, 0.6669, 0.0532], ["Si", 0.8337, 0.0001, 0.0531], ["Si", 0.6658, 0.1662, 0.0526], ["Si", 0.8328, 0.4996, 0.0535], ["Si", 0.9994, 0.8335, 0.0529], ["Si", 0.9997, 0.3327, 0.0535], ["C", 0.1667, 0.5, 0.0667], ["C", 0.3333, 0.8333, 0.0667], ["C", 0.1667, 1.0, 0.0667], ["C", 0.3333, 0.3333, 0.0667], ["C", 0.5, 0.6667, 0.0667], ["C", 0.5, 0.1667, 0.0667], ["C", 0.6667, 0.5, 0.0667], ["C", 0.8333, 0.8333, 0.0667], ["C", 0.6667, 1.0, 0.0667], ["C", 0.8333, 0.3333, 0.0667], ["C", 0.0, 0.6667, 0.0667], ["C", 0.0, 0.1667, 0.0667], ["Si", 0.1667, 0.5, 0.1069], ["Si", 0.3333, 0.8333, 0.1069], ["Si", 0.1667, 1.0, 0.1069], ["Si", 0.3333, 0.3333, 0.1069], ["Si", 0.5, 0.6667, 0.1069], ["Si", 0.5, 0.1667, 0.1069], ["Si", 0.6667, 0.5, 0.1069], ["Si", 0.8333, 0.8333, 0.1069], ["Si", 0.6667, 1.0, 0.1069], ["Si", 0.8333, 0.3333, 0.1069], ["Si", 0.0, 0.6667, 0.1069], ["Si", 0.0, 0.1667, 0.1069], ["C", 0.1667, 0.6667, 0.1202], ["C", 0.3333, 0.0, 0.1202], ["C", 0.1667, 0.1667, 0.1202], ["C", 0.3333, 0.5, 0.1202], ["C", 0.5, 0.8333, 0.1202], ["C", 0.5, 0.3333, 0.1202], ["C", 0.6667, 0.6667, 0.1202], ["C", 0.8333, 0.0, 0.1202], ["C", 0.6667, 0.1667, 0.1202], ["C", 0.8333, 0.5, 0.1202], ["C", 0.0, 0.8333, 0.1202], ["C", 0.0, 0.3333, 0.1202], ["Si", 0.1667, 0.6667, 0.1603], ["Si", 0.3333, 0.0, 0.1603], ["Si", 0.1667, 0.1667, 0.1603], ["Si", 0.3333, 0.5, 0.1603], ["Si", 0.5, 0.8333, 0.1603], ["Si", 0.5, 0.3333, 0.1603], ["Si", 0.6667, 0.6667, 0.1603], ["Si", 0.8333, 0.0, 0.1603], ["Si", 0.6667, 0.1667, 0.1603], ["Si", 0.8333, 0.5, 0.1603], ["Si", 0.0, 0.8333, 0.1603], ["Si", 0.0, 0.3333, 0.1603], ["C", 1.0, 0.5, 0.1735], ["C", 0.1667, 0.8333, 0.1735], ["C", 0.0, 0.0, 0.1735], ["C", 0.1667, 0.3333, 0.1735], ["C", 0.3333, 0.6667, 0.1735], ["C", 0.3333, 0.1667, 0.1735], ["C", 0.5, 0.5, 0.1735], ["C", 0.6667, 0.8333, 0.1735], ["C", 0.5, 1.0, 0.1735], ["C", 0.6667, 0.3333, 0.1735], ["C", 0.8333, 0.6667, 0.1735], ["C", 0.8333, 0.1667, 0.1735], ["Si", 1.0, 0.5, 0.2137], ["Si", 0.1667, 0.8333, 0.2137], ["Si", 0.0, 0.0, 0.2137], ["Si", 0.1667, 0.3333, 0.2137], ["Si", 0.3333, 0.6667, 0.2137], ["Si", 0.3333, 0.1667, 0.2137], ["Si", 0.5, 0.5, 0.2137], ["Si", 0.6667, 0.8333, 0.2137], ["Si", 0.5, 1.0, 0.2137], ["Si", 0.6667, 0.3333, 0.2137], ["Si", 0.8333, 0.6667, 0.2137], ["Si", 0.8333, 0.1667, 0.2137], ["C", 0.1667, 0.6667, 0.2271], ["C", 0.3333, 0.0, 0.2271], ["C", 0.1667, 0.1667, 0.2271], ["C", 0.3333, 0.5, 0.2271], ["C", 0.5, 0.8333, 0.2271], ["C", 0.5, 0.3333, 0.2271], ["C", 0.6667, 0.6667, 0.2271], ["C", 0.8333, 0.0, 0.2271], ["C", 0.6667, 0.1667, 0.2271], ["C", 0.8333, 0.5, 0.2271], ["C", 0.0, 0.8333, 0.2271], ["C", 0.0, 0.3333, 0.2271], ["H", 0.1667, 0.6667, 0.2498], ["H", 0.3333, 0.0, 0.2498], ["H", 0.1667, 0.1667, 0.2498], ["H", 0.3333, 0.5, 0.2498], ["H", 0.5, 0.8333, 0.2498], ["H", 0.5, 0.3333, 0.2498], ["H", 0.6667, 0.6667, 0.2498], ["H", 0.8333, 0.0, 0.2498], ["H", 0.6667, 0.1667, 0.2498], ["H", 0.8333, 0.5, 0.2498], ["H", 0.0, 0.8333, 0.2498], ["H", 0.0, 0.3333, 0.2498], ["Ge", 0.5467, 0.7514, 0.745], ["O", 0.4025, 0.6774, 0.769], ["O", 0.8809, 0.7957, 0.6561], ["Ge", 0.3318, 0.222, 0.8973], ["O", 0.8, 0.0345, 0.665], ["O", 0.2934, 0.9856, 0.6529], ["O", 0.1285, 0.2527, 0.7759], ["O", 0.4997, 0.0225, 0.6179], ["O", 0.2306, 0.5273, 0.8131], ["Ge", 0.0414, 0.9829, 0.7294], ["O", 0.3485, 0.2486, 0.8617], ["O", 0.6417, 0.4301, 0.7773], ["Ge", 0.0049, 0.6716, 0.7948], ["Ge", 0.0979, 0.3804, 0.7942], ["Ge", 0.7762, 0.7867, 0.7918], ["Ge", 0.3122, 0.2048, 0.8263], ["O", 0.6607, 0.3482, 0.9646], ["O", 0.6779, 0.3362, 0.6159], ["O", 0.7998, 0.053, 0.8608], ["Al", 0.8364, 0.281, 0.8993], ["Ge", 0.9798, 0.5162, 0.7411], ["O", 0.4696, 0.9682, 0.9644], ["Ge", 0.5814, 0.4772, 0.8074], ["O", 0.2392, 0.7499, 0.8666], ["O", 0.8443, 0.9519, 0.9147], ["O", 0.6546, 0.4382, 0.8381], ["O", 0.3306, 0.2879, 0.6647], ["O", 0.7018, 0.5702, 0.9144], ["O", 0.1465, 0.8193, 0.6164], ["O", 0.4925, 0.4965, 0.9664], ["O", 0.4564, 0.8085, 0.8254], ["O", 0.325, 0.9331, 0.7192], ["O", 0.8506, 0.3193, 0.662], ["Ge", 0.3363, 0.3501, 0.9515], ["O", 0.8572, 0.4412, 0.9198], ["O", 0.1997, 0.3522, 0.6174], ["O", 0.9375, 0.5076, 0.8147], ["O", 0.1723, 0.0793, 0.9093], ["O", 0.6763, 0.8056, 0.6171], ["Ge", 0.4505, 0.135, 0.6384], ["O", 0.0092, 0.7978, 0.9081], ["O", 0.1276, 0.086, 0.8228], ["O", 0.1791, 0.1598, 0.7188], ["O", 0.1706, 0.8337, 0.9656], ["O", 0.341, 0.9075, 0.9156], ["O", 0.1272, 0.6156, 0.7182], ["O", 0.9189, 0.6049, 0.8693], ["Ge", 0.5296, 0.1108, 0.7932], ["O", 0.3942, 0.1123, 0.8123], ["Ge", 0.0281, 0.0851, 0.793], ["Al", 0.0174, 0.9567, 0.9252], ["O", 0.1286, 0.7414, 0.6674], ["Ge", 0.7344, 0.9031, 0.8814], ["O", 0.0744, 0.2848, 0.6723], ["O", 0.838, 0.6509, 0.9646], ["O", 0.8117, 0.3881, 0.7298], ["O", 0.5669, 0.5128, 0.658], ["O", 0.8391, 0.9704, 0.8001], ["Ge", 0.4703, 0.7037, 0.6802], ["O", 0.9094, 0.7542, 0.8075], ["O", 0.3653, 0.1976, 0.6149], ["O", 0.6709, 0.8463, 0.9654], ["Ge", 0.3241, 0.7063, 0.7994], ["Ge", 0.834, 0.4358, 0.6387], ["O", 0.1795, 0.3444, 0.9655], ["O", 0.5486, 0.1697, 0.7544], ["Ge", 0.6185, 0.4094, 0.6799], ["O", 0.1662, 0.6538, 0.9241], ["O", 0.9521, 0.6442, 0.7596], ["Ge", 0.8525, 0.9171, 0.6784], ["Ge", 0.358, 0.429, 0.6405], ["Al", 0.0378, 0.4703, 0.9328], ["Ge", 0.76, 0.4966, 0.9422], ["O", 0.8377, 0.1572, 0.9651], ["O", 0.4915, 0.5155, 0.613], ["O", 0.9982, 0.4892, 0.9674], ["O", 0.6885, 0.1696, 0.8103], ["O", 0.0634, 0.0204, 0.6704], ["O", 0.1925, 0.7623, 0.7978], ["O", 0.7033, 0.7522, 0.7568], ["Ge", 0.9128, 0.2059, 0.6523], ["O", 0.0326, 0.9966, 0.6158], ["O", 0.6557, 0.7654, 0.6721], ["O", 0.5433, 0.8131, 0.8842], ["O", 0.6225, 0.6574, 0.8104], ["O", 0.0488, 0.4498, 0.7662], ["O", 0.0388, 0.9695, 0.7661], ["Ge", 0.5083, 0.0668, 0.9025], ["O", 0.4627, 0.6451, 0.7151], ["O", 0.4855, 0.0239, 0.8662], ["O", 0.0065, 0.3259, 0.9113], ["O", 0.3316, 0.6729, 0.9662], ["Al", 0.6498, 0.3643, 0.7438], ["O", 0.5552, 0.2305, 0.6671], ["Ge", 0.8367, 0.6783, 0.8902], ["O", 0.3299, 0.1902, 0.9651], ["Al", 0.1643, 0.7676, 0.8976], ["O", 0.5719, 0.4011, 0.7148], ["O", 0.9782, 0.2499, 0.8181], ["O", 0.3244, 0.708, 0.6175], ["Al", 0.8121, 0.1749, 0.8351], ["O", 0.8702, 0.1799, 0.616], ["O", 0.4854, 0.214, 0.909], ["Ge", 0.8268, 0.465, 0.8442], ["Ge", 0.2857, 0.8067, 0.644], ["O", 0.7999, 0.6307, 0.6143], ["O", 0.3411, 0.5554, 0.6611], ["O", 0.0417, 0.8341, 0.7138], ["Ge", 0.4704, 0.9826, 0.7414], ["O", 0.7842, 0.7779, 0.8695], ["O", 0.685, 0.1159, 0.9117], ["O", 0.9868, 0.5063, 0.6164], ["O", 0.4453, 0.9353, 0.778], ["Al", 0.8065, 0.9988, 0.9491], ["Ge", 0.1679, 0.198, 0.6831], ["Ge", 0.1664, 0.7826, 0.7043], ["O", 0.7992, 0.52, 0.6673], ["Al", 0.0806, 0.9097, 0.6425], ["O", 0.592, 0.9271, 0.7315], ["Ge", 0.3077, 0.8087, 0.9494], ["Ge", 0.4246, 0.8378, 0.86], ["O", 0.3513, 0.3745, 0.9153], ["Ge", 0.7032, 0.6823, 0.6395], ["O", 0.8166, 0.3103, 0.8613], ["O", 0.9771, 0.9898, 0.9616], ["O", 0.393, 0.3738, 0.8098], ["O", 0.415, 0.8292, 0.6715], ["O", 0.8749, 0.9506, 0.7149]]}, "structure_after_r2scan": {"lattice_angstrom": [[9.228, 5.328, 0.0], [-9.228, 5.328, 0.0], [0.0, 0.0, 47.128]], "sites_fractional": [["Si", 0.0006, 0.5021, 0.5814], ["Si", 0.1643, 0.8343, 0.5805], ["Si", 0.9995, 0.9958, 0.5826], ["Si", 0.176, 0.3359, 0.5827], ["Si", 0.3317, 0.6774, 0.5836], ["Si", 0.3386, 0.1667, 0.5815], ["Si", 0.4996, 0.5011, 0.5791], ["Si", 0.6664, 0.8286, 0.5825], ["Si", 0.5084, 0.0075, 0.581], ["Si", 0.6741, 0.3369, 0.5806], ["Si", 0.8334, 0.6661, 0.5799], ["Si", 0.8408, 0.1675, 0.5817], ["C", 0.1661, 0.6684, 0.5683], ["C", 0.3358, 0.9997, 0.5683], ["C", 0.1692, 0.1658, 0.5693], ["C", 0.3347, 0.5075, 0.5689], ["C", 0.5028, 0.8363, 0.5695], ["C", 0.5033, 0.3345, 0.568], ["C", 0.6674, 0.6657, 0.5672], ["C", 0.8333, 0.9976, 0.569], ["C", 0.6745, 0.1709, 0.5677], ["C", 0.8363, 0.5021, 0.5672], ["C", 0.9994, 0.8324, 0.5673], ["C", 0.0069, 0.3364, 0.5693], ["Si", 0.1666, 0.6666, 0.5282], ["Si", 0.3334, 0.9998, 0.5281], ["Si", 0.1667, 0.1661, 0.5287], ["Si", 0.3329, 0.5019, 0.5284], ["Si", 0.5004, 0.8336, 0.5287], ["Si", 0.5006, 0.3333, 0.5279], ["Si", 0.6669, 0.6667, 0.5276], ["Si", 0.8329, 0.9992, 0.5286], ["Si", 0.6684, 0.1673, 0.528], ["Si", 0.8339, 0.5003, 0.5276], ["Si", 0.9997, 0.8331, 0.5278], ["Si", 0.0016, 0.3339, 0.5286], ["C", 0.1667, 0.5, 0.5148], ["C", 0.3333, 0.8333, 0.5148], ["C", 0.1667, 1.0, 0.5148], ["C", 0.3333, 0.3333, 0.5148], ["C", 0.5, 0.6667, 0.5148], ["C", 0.5, 0.1667, 0.5148], ["C", 0.6667, 0.5, 0.5148], ["C", 0.8333, 0.8333, 0.5148], ["C", 0.6667, 1.0, 0.5148], ["C", 0.8333, 0.3333, 0.5148], ["C", 0.0, 0.6667, 0.5148], ["C", 0.0, 0.1667, 0.5148], ["Si", 0.1667, 0.5, 0.4746], ["Si", 0.3333, 0.8333, 0.4746], ["Si", 0.1667, 1.0, 0.4746], ["Si", 0.3333, 0.3333, 0.4746], ["Si", 0.5, 0.6667, 0.4746], ["Si", 0.5, 0.1667, 0.4746], ["Si", 0.6667, 0.5, 0.4746], ["Si", 0.8333, 0.8333, 0.4746], ["Si", 0.6667, 1.0, 0.4746], ["Si", 0.8333, 0.3333, 0.4746], ["Si", 0.0, 0.6667, 0.4746], ["Si", 0.0, 0.1667, 0.4746], ["C", 0.1667, 0.6667, 0.4613], ["C", 0.3333, 0.0, 0.4613], ["C", 0.1667, 0.1667, 0.4613], ["C", 0.3333, 0.5, 0.4613], ["C", 0.5, 0.8333, 0.4613], ["C", 0.5, 0.3333, 0.4613], ["C", 0.6667, 0.6667, 0.4613], ["C", 0.8333, 0.0, 0.4613], ["C", 0.6667, 0.1667, 0.4613], ["C", 0.8333, 0.5, 0.4613], ["C", 0.0, 0.8333, 0.4613], ["C", 0.0, 0.3333, 0.4613], ["Si", 0.1667, 0.6667, 0.4212], ["Si", 0.3333, 0.0, 0.4212], ["Si", 0.1667, 0.1667, 0.4212], ["Si", 0.3333, 0.5, 0.4212], ["Si", 0.5, 0.8333, 0.4212], ["Si", 0.5, 0.3333, 0.4212], ["Si", 0.6667, 0.6667, 0.4212], ["Si", 0.8333, 0.0, 0.4212], ["Si", 0.6667, 0.1667, 0.4212], ["Si", 0.8333, 0.5, 0.4212], ["Si", 0.0, 0.8333, 0.4212], ["Si", 0.0, 0.3333, 0.4212], ["C", 1.0, 0.5, 0.408], ["C", 0.1667, 0.8333, 0.408], ["C", 0.0, 0.0, 0.408], ["C", 0.1667, 0.3333, 0.408], ["C", 0.3333, 0.6667, 0.408], ["C", 0.3333, 0.1667, 0.408], ["C", 0.5, 0.5, 0.408], ["C", 0.6667, 0.8333, 0.408], ["C", 0.5, 1.0, 0.408], ["C", 0.6667, 0.3333, 0.408], ["C", 0.8333, 0.6667, 0.408], ["C", 0.8333, 0.1667, 0.408], ["Si", 1.0, 0.5, 0.3678], ["Si", 0.1667, 0.8333, 0.3678], ["Si", 0.0, 0.0, 0.3678], ["Si", 0.1667, 0.3333, 0.3678], ["Si", 0.3333, 0.6667, 0.3678], ["Si", 0.3333, 0.1667, 0.3678], ["Si", 0.5, 0.5, 0.3678], ["Si", 0.6667, 0.8333, 0.3678], ["Si", 0.5, 1.0, 0.3678], ["Si", 0.6667, 0.3333, 0.3678], ["Si", 0.8333, 0.6667, 0.3678], ["Si", 0.8333, 0.1667, 0.3678], ["C", 0.1667, 0.6667, 0.3544], ["C", 0.3333, 0.0, 0.3544], ["C", 0.1667, 0.1667, 0.3544], ["C", 0.3333, 0.5, 0.3544], ["C", 0.5, 0.8333, 0.3544], ["C", 0.5, 0.3333, 0.3544], ["C", 0.6667, 0.6667, 0.3544], ["C", 0.8333, 0.0, 0.3544], ["C", 0.6667, 0.1667, 0.3544], ["C", 0.8333, 0.5, 0.3544], ["C", 0.0, 0.8333, 0.3544], ["C", 0.0, 0.3333, 0.3544], ["H", 0.1667, 0.6667, 0.3317], ["H", 0.3333, 0.0, 0.3317], ["H", 0.1667, 0.1667, 0.3317], ["H", 0.3333, 0.5, 0.3317], ["H", 0.5, 0.8333, 0.3317], ["H", 0.5, 0.3333, 0.3317], ["H", 0.6667, 0.6667, 0.3317], ["H", 0.8333, 0.0, 0.3317], ["H", 0.6667, 0.1667, 0.3317], ["H", 0.8333, 0.5, 0.3317], ["H", 0.0, 0.8333, 0.3317], ["H", 0.0, 0.3333, 0.3317], ["Si", 0.9982, 0.497, 0.0009], ["Si", 0.164, 0.8322, 0.0006], ["Si", 0.9948, 0.9965, 0.9986], ["Si", 0.1636, 0.3334, 0.0007], ["Si", 0.3318, 0.6661, 0.0011], ["Si", 0.331, 0.1677, 0.9998], ["Si", 0.4981, 0.4997, 0.001], ["Si", 0.6624, 0.8317, 1.0], ["Si", 0.4938, 0.9938, 0.9991], ["Si", 0.6633, 0.3337, 0.9999], ["Si", 0.8315, 0.6616, 0.9997], ["Si", 0.8317, 0.1654, 0.9994], ["C", 0.1645, 0.666, 0.0139], ["C", 0.331, 0.0008, 0.0129], ["C", 0.1617, 0.1635, 0.0125], ["C", 0.3313, 0.4993, 0.0138], ["C", 0.498, 0.8319, 0.014], ["C", 0.4976, 0.3325, 0.0137], ["C", 0.666, 0.6656, 0.0126], ["C", 0.8317, 0.9983, 0.0132], ["C", 0.6627, 0.1646, 0.0115], ["C", 0.831, 0.4973, 0.0137], ["C", 0.9967, 0.8319, 0.0121], ["C", 0.9976, 0.3307, 0.0136], ["Si", 0.1664, 0.6666, 0.0536], ["Si", 0.3333, 0.0005, 0.0532], ["Si", 0.1651, 0.1655, 0.0531], ["Si", 0.333, 0.5001, 0.0537], ["Si", 0.4998, 0.8333, 0.0535], ["Si", 0.4996, 0.3329, 0.0535], ["Si", 0.6665, 0.6664, 0.0531], ["Si", 0.8335, 0.9999, 0.0532], ["Si", 0.6656, 0.166, 0.0527], ["Si", 0.8327, 0.4994, 0.0535], ["Si", 0.9992, 0.8332, 0.053], ["Si", 0.9996, 0.3325, 0.0535], ["C", 0.1667, 0.5, 0.0667], ["C", 0.3333, 0.8333, 0.0667], ["C", 0.1667, 1.0, 0.0667], ["C", 0.3333, 0.3333, 0.0667], ["C", 0.5, 0.6667, 0.0667], ["C", 0.5, 0.1667, 0.0667], ["C", 0.6667, 0.5, 0.0667], ["C", 0.8333, 0.8333, 0.0667], ["C", 0.6667, 1.0, 0.0667], ["C", 0.8333, 0.3333, 0.0667], ["C", 0.0, 0.6667, 0.0667], ["C", 0.0, 0.1667, 0.0667], ["Si", 0.1667, 0.5, 0.1069], ["Si", 0.3333, 0.8333, 0.1069], ["Si", 0.1667, 1.0, 0.1069], ["Si", 0.3333, 0.3333, 0.1069], ["Si", 0.5, 0.6667, 0.1069], ["Si", 0.5, 0.1667, 0.1069], ["Si", 0.6667, 0.5, 0.1069], ["Si", 0.8333, 0.8333, 0.1069], ["Si", 0.6667, 1.0, 0.1069], ["Si", 0.8333, 0.3333, 0.1069], ["Si", 0.0, 0.6667, 0.1069], ["Si", 0.0, 0.1667, 0.1069], ["C", 0.1667, 0.6667, 0.1202], ["C", 0.3333, 0.0, 0.1202], ["C", 0.1667, 0.1667, 0.1202], ["C", 0.3333, 0.5, 0.1202], ["C", 0.5, 0.8333, 0.1202], ["C", 0.5, 0.3333, 0.1202], ["C", 0.6667, 0.6667, 0.1202], ["C", 0.8333, 0.0, 0.1202], ["C", 0.6667, 0.1667, 0.1202], ["C", 0.8333, 0.5, 0.1202], ["C", 0.0, 0.8333, 0.1202], ["C", 0.0, 0.3333, 0.1202], ["Si", 0.1667, 0.6667, 0.1603], ["Si", 0.3333, 0.0, 0.1603], ["Si", 0.1667, 0.1667, 0.1603], ["Si", 0.3333, 0.5, 0.1603], ["Si", 0.5, 0.8333, 0.1603], ["Si", 0.5, 0.3333, 0.1603], ["Si", 0.6667, 0.6667, 0.1603], ["Si", 0.8333, 0.0, 0.1603], ["Si", 0.6667, 0.1667, 0.1603], ["Si", 0.8333, 0.5, 0.1603], ["Si", 0.0, 0.8333, 0.1603], ["Si", 0.0, 0.3333, 0.1603], ["C", 1.0, 0.5, 0.1735], ["C", 0.1667, 0.8333, 0.1735], ["C", 0.0, 0.0, 0.1735], ["C", 0.1667, 0.3333, 0.1735], ["C", 0.3333, 0.6667, 0.1735], ["C", 0.3333, 0.1667, 0.1735], ["C", 0.5, 0.5, 0.1735], ["C", 0.6667, 0.8333, 0.1735], ["C", 0.5, 1.0, 0.1735], ["C", 0.6667, 0.3333, 0.1735], ["C", 0.8333, 0.6667, 0.1735], ["C", 0.8333, 0.1667, 0.1735], ["Si", 1.0, 0.5, 0.2137], ["Si", 0.1667, 0.8333, 0.2137], ["Si", 0.0, 0.0, 0.2137], ["Si", 0.1667, 0.3333, 0.2137], ["Si", 0.3333, 0.6667, 0.2137], ["Si", 0.3333, 0.1667, 0.2137], ["Si", 0.5, 0.5, 0.2137], ["Si", 0.6667, 0.8333, 0.2137], ["Si", 0.5, 1.0, 0.2137], ["Si", 0.6667, 0.3333, 0.2137], ["Si", 0.8333, 0.6667, 0.2137], ["Si", 0.8333, 0.1667, 0.2137], ["C", 0.1667, 0.6667, 0.2271], ["C", 0.3333, 0.0, 0.2271], ["C", 0.1667, 0.1667, 0.2271], ["C", 0.3333, 0.5, 0.2271], ["C", 0.5, 0.8333, 0.2271], ["C", 0.5, 0.3333, 0.2271], ["C", 0.6667, 0.6667, 0.2271], ["C", 0.8333, 0.0, 0.2271], ["C", 0.6667, 0.1667, 0.2271], ["C", 0.8333, 0.5, 0.2271], ["C", 0.0, 0.8333, 0.2271], ["C", 0.0, 0.3333, 0.2271], ["H", 0.1667, 0.6667, 0.2498], ["H", 0.3333, 0.0, 0.2498], ["H", 0.1667, 0.1667, 0.2498], ["H", 0.3333, 0.5, 0.2498], ["H", 0.5, 0.8333, 0.2498], ["H", 0.5, 0.3333, 0.2498], ["H", 0.6667, 0.6667, 0.2498], ["H", 0.8333, 0.0, 0.2498], ["H", 0.6667, 0.1667, 0.2498], ["H", 0.8333, 0.5, 0.2498], ["H", 0.0, 0.8333, 0.2498], ["H", 0.0, 0.3333, 0.2498], ["Ge", 0.504, 0.7104, 0.7472], ["O", 0.3691, 0.6455, 0.7725], ["O", 0.8232, 0.7872, 0.6592], ["Ge", 0.3108, 0.2112, 0.896], ["O", 0.7611, 0.0296, 0.6663], ["O", 0.3471, 0.9599, 0.657], ["O", 0.0859, 0.2238, 0.7745], ["O", 0.5259, 0.0315, 0.6153], ["O", 0.2026, 0.4941, 0.8162], ["Ge", 0.0139, 0.9413, 0.7247], ["O", 0.2905, 0.2282, 0.8604], ["O", 0.618, 0.4016, 0.7771], ["Ge", 0.977, 0.641, 0.7944], ["Ge", 0.0696, 0.3539, 0.7955], ["Ge", 0.7475, 0.7568, 0.791], ["Ge", 0.2832, 0.1785, 0.8252], ["O", 0.6579, 0.3449, 0.9647], ["O", 0.6887, 0.3443, 0.6155], ["O", 0.7791, 0.033, 0.8611], ["Al", 0.8272, 0.2803, 0.9001], ["Ge", 0.9589, 0.4851, 0.7416], ["O", 0.4681, 0.9669, 0.9647], ["Ge", 0.5521, 0.4469, 0.8064], ["O", 0.2244, 0.7449, 0.8679], ["O", 0.8348, 0.9442, 0.9153], ["O", 0.6185, 0.4057, 0.8377], ["O", 0.335, 0.2731, 0.666], ["O", 0.6893, 0.5613, 0.9155], ["O", 0.1478, 0.8317, 0.6157], ["O", 0.489, 0.4922, 0.9659], ["O", 0.4305, 0.7791, 0.8274], ["O", 0.2724, 0.8943, 0.7232], ["O", 0.8791, 0.3274, 0.6625], ["Ge", 0.3326, 0.3452, 0.9514], ["O", 0.8537, 0.4445, 0.9197], ["O", 0.2061, 0.3394, 0.6169], ["O", 0.8991, 0.4756, 0.8139], ["O", 0.1635, 0.0604, 0.9098], ["O", 0.6543, 0.7956, 0.6169], ["Ge", 0.4582, 0.1147, 0.6381], ["O", 0.9943, 0.7847, 0.9078], ["O", 0.1053, 0.0513, 0.8178], ["O", 0.1534, 0.1177, 0.7156], ["O", 0.1691, 0.8334, 0.9656], ["O", 0.3371, 0.9095, 0.9161], ["O", 0.0801, 0.5708, 0.7138], ["O", 0.8892, 0.5868, 0.8672], ["Ge", 0.5037, 0.0828, 0.7942], ["O", 0.3851, 0.0973, 0.8166], ["Ge", 0.0028, 0.0491, 0.7885], ["Al", 0.0057, 0.9438, 0.9259], ["O", 0.081, 0.7264, 0.6622], ["Ge", 0.7178, 0.8885, 0.883], ["O", 0.0627, 0.2282, 0.6679], ["O", 0.8367, 0.6514, 0.9646], ["O", 0.7923, 0.3372, 0.7354], ["O", 0.5605, 0.5163, 0.6615], ["O", 0.8163, 0.9423, 0.7979], ["Ge", 0.401, 0.6492, 0.6862], ["O", 0.8823, 0.7266, 0.8059], ["O", 0.3628, 0.1751, 0.6162], ["O", 0.6669, 0.8423, 0.9657], ["Ge", 0.2908, 0.6728, 0.803], ["Ge", 0.8412, 0.4285, 0.6392], ["O", 0.1773, 0.342, 0.9655], ["O", 0.5159, 0.1368, 0.7551], ["Ge", 0.6165, 0.4015, 0.6791], ["O", 0.164, 0.654, 0.9248], ["O", 0.929, 0.6148, 0.7589], ["Ge", 0.7616, 0.883, 0.6813], ["Ge", 0.3531, 0.4084, 0.6416], ["Al", 0.0341, 0.4698, 0.9327], ["Ge", 0.756, 0.4952, 0.9431], ["O", 0.8354, 0.1543, 0.9651], ["O", 0.5009, 0.5076, 0.6146], ["O", 0.9927, 0.486, 0.9672], ["O", 0.6651, 0.1391, 0.8101], ["O", 0.0979, 0.9768, 0.6669], ["O", 0.1619, 0.732, 0.8016], ["O", 0.6685, 0.7216, 0.7564], ["Ge", 0.9011, 0.1852, 0.6519], ["O", 0.9906, 0.9698, 0.6161], ["O", 0.579, 0.7606, 0.675], ["O", 0.5268, 0.7993, 0.8864], ["O", 0.595, 0.6276, 0.8099], ["O", 0.0552, 0.4575, 0.7684], ["O", 0.0112, 0.9365, 0.7618], ["Ge", 0.5001, 0.0657, 0.9014], ["O", 0.4142, 0.587, 0.7195], ["O", 0.4794, 0.0113, 0.8657], ["O", 0.9987, 0.3254, 0.9108], ["O", 0.3307, 0.6723, 0.9662], ["Al", 0.6308, 0.3305, 0.7445], ["O", 0.5671, 0.2302, 0.6648], ["Ge", 0.8205, 0.6637, 0.8902], ["O", 0.3284, 0.187, 0.9649], ["Al", 0.1589, 0.7697, 0.8993], ["O", 0.5772, 0.3863, 0.7144], ["O", 0.9527, 0.2327, 0.8201], ["O", 0.3197, 0.7047, 0.6184], ["Al", 0.7874, 0.1559, 0.8364], ["O", 0.8599, 0.1733, 0.6158], ["O", 0.4739, 0.2134, 0.9035], ["Ge", 0.7938, 0.4411, 0.8439], ["Ge", 0.2505, 0.7823, 0.6433], ["O", 0.8234, 0.6615, 0.6156], ["O", 0.308, 0.5181, 0.6609], ["O", 0.0013, 0.7834, 0.7118], ["Ge", 0.4254, 0.9455, 0.7429], ["O", 0.765, 0.7632, 0.8703], ["O", 0.6743, 0.1184, 0.9124], ["O", 0.9919, 0.5122, 0.6163], ["O", 0.4107, 0.906, 0.7799], ["Al", 0.804, 0.9943, 0.9501], ["Ge", 0.1618, 0.1473, 0.6788], ["Ge", 0.1378, 0.7455, 0.7003], ["O", 0.7951, 0.513, 0.6658], ["Al", 0.0097, 0.8503, 0.6404], ["O", 0.5362, 0.8775, 0.7314], ["Ge", 0.3076, 0.8091, 0.9499], ["Ge", 0.4092, 0.8227, 0.8617], ["O", 0.3341, 0.3622, 0.915], ["Ge", 0.6759, 0.6626, 0.6361], ["O", 0.7903, 0.2925, 0.8621], ["O", 0.9725, 0.9848, 0.9618], ["O", 0.3631, 0.3424, 0.8069], ["O", 0.299, 0.7361, 0.6804], ["O", 0.8473, 0.9278, 0.7137]]}, "definitions": "The barrier for holes is the channel's valence edge less the insulator's, and that for electrons is the insulator's conduction edge less the channel's. By our own rule, the glass's valence edge passes over one filled level for every 20 anions, which in oxides usually puts it 0.2 to 0.7 eV under the highest, and with nitrogen can put it further. Its conduction edge passes over up to as many empty levels that are spread over fewer than ten atoms.", "run_times": ["r²SCAN and HSE06 on the channel's crystal (8 atoms): 8 s on 16 vCPUs (Intel Xeon).", "melt, quench and vibrations of the glass with PET-MAD, 6 runs (116 atoms): 2,200 to 2,791 s each on 4 vCPUs (AMD EPYC).", "r²SCAN relaxation of the glass in the DFT code, 6 runs (116 atoms): 243 to 450 s each on 16 vCPUs (Intel Xeon).", "levels of the glass in the DFT code, once with HSE06 and twice with dielectric-dependent PBE0, 6 runs (116 atoms): 543 to 1,738 s each on 16 vCPUs (Intel Xeon).", "melt and quench of the insulator on the channel with PET-MAD, 10 runs (296 atoms): 843 to 3,537 s each on 16 vCPUs (AMD EPYC, Intel Xeon).", "r²SCAN relaxation of the stack in the DFT code, 10 runs (392 atoms): 202 to 500 s each on 16 vCPUs (Intel Xeon)."]}